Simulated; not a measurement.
{"formula": "BiInSeS2", "space_group": "P2_1/m", "property": "refractive index and optical absorption", "method": {"name": "r²SCAN+rVV10 by independent particles, moved to HSE06's gap, without excitons, local fields, phonons or spin–orbit coupling", "program": "dft", "known_error": "In our tests on 54 crystals with direct gaps over 1.2 eV, it missed the refractive index measured below the gap by 3% on average, while Abbe numbers were about a quarter too high, and absorption near the edge was often only half the measured."}, "notes": ["Local fields would lower the index and the absorption most for light polarised perpendicular to its layers. In our tests on four layered semiconductors, that index less the one within the layers was 0.2 to 0.6 too high, so a large birefringence may be half the real one, and a small one many times too small or of the wrong sign. If p, d or f levels of Bi form a band edge, spin–orbit coupling mixes them, which can brighten a weak or forbidden transition, though not one that parity forbids, and can shrink the spread between polarisations.", "The onsets share the error of HSE06's gap. In our tests on 150 semiconductors to which it gave 1 to 4 eV, HSE06 missed the measured gap by 0.3 eV on average, and was up to about 1 eV too narrow in ionic ones.", "Coordinates of k are in the reciprocal axes of the conventional cell.", "The remaining notes are on the crystal's structure and ground state.", "With spin–orbit coupling a gap in r²SCAN+rVV10 is usually too narrow, so it needn't be nearer the real one than the gap without."], "caution": "Some of these results are doubtful; see the notes after them.", "structure": {"cell": {"a": 6.403, "b": 5.333, "c": 7.867, "beta": 83.37}, "sites": [["Bi", "2e", 0.2504, 0.25, 0.0869], ["In", "2e", 0.1221, 0.25, 0.6382], ["Se", "2e", 0.4806, 0.25, 0.7508], ["S", "2e", 0.8935, 0.25, 0.933], ["S", "2e", 0.9365, 0.25, 0.3801]], "relaxed_in": "r²SCAN+rVV10", "starting_structure": "a calculated one from the Alexandria database"}, "values": {"refractive_index_at_long_wavelengths": 3.09, "electronic_permittivity": 9.52, "refractive_index_at_589_nm": 3.62, "refractive_index_at_589_nm_by_polarisation": {"at 33° from c": 3.32, "at 27° from a": 3.73, "along b": 3.8}, "birefringence_at_long_wavelengths": 0.24, "birefringence_at_589_nm": 0.474, "abbe_number": null, "onset_of_direct_absorption_at_1_per_μm_eV": 2.38, "onset_above_band_gap_eV": 0.44, "onset_of_direct_absorption_at_10_per_μm_eV": 2.61, "direct_absorption_at_589_nm_per_μm": 0, "efficiency_of_an_ideal_solar_cell_0.5_μm_thick_by_direct_absorption_percent": 12.5}, "ground_state": {"method": "r²SCAN+rVV10", "program": "dft", "energy_above_hull_meV_per_atom": 110, "magnetic_order": "none"}, "notes_on_the_results": {"notes": ["Every transition is moved up by 0.42 eV, which makes the least direct gap 2.22 eV, as in HSE06. The band gap in HSE06 is 1.95 eV, and without phonons nothing is absorbed between the two.", "The transition across r²SCAN+rVV10's least direct gap, at a point near k = (0.28, 0, −0.11), is weak: its Kane energy 2|p|²/m is 0.39 eV, as a mean over polarisations. The first transition at that point whose mean Kane energy is 1 eV or more lies 0.21 eV higher.", "Some polarisation reaches 1 per μm at 2.29 eV, and at 2.46 eV all of them do, a spread of 0.17 eV. The first polarisation lies at 21° from a and the last along b, 90° apart.", "Up to 9 eV, the mean ε₂, smoothed by 0.1 eV, has a peak of 16 at 3.3 eV.", "The mean index rises by 0.8574 from 656 to 486 nm, for an Abbe number of 3.1, which doesn't count, since the crystal absorbs at or near those wavelengths.", "Sunlight (AM1.5G) offers 15.8 mA/cm² above the band gap of 1.95 eV, of which a film 500 nm thick on a mirror, with no reflection at its front, absorbs 8.3 by direct transitions. With only the radiative loss of a perfect absorber with that gap, a film's efficiency would be 12.5%.", "Spin–orbit coupling, which is left out, narrows the least direct gap by 0.19 eV, and may move the onsets by as much. The absorption at 589 nm could then be much stronger.", "The remaining notes are on the crystal's structure and ground state.", "Spin–orbit coupling narrows the gap in r²SCAN+rVV10 little, if at all. In our tests on such compounds of Pb, Bi or Po, that gap was typically 20 to 30% narrower than HSE06's, which may itself be too wide."]}, "run_times": {"this_property": ["HSE06 single point with band energies (10 atoms, 48 k-points, bands at 12 k-points): 22 s on 16 vCPUs (AMD EPYC).", "r²SCAN+rVV10 single point with independent-particle optics (10 atoms, 72 k-points, 36-point k-mesh for the optics, 105 bands, k·p interpolation between the k-points): 51 s on 4 vCPUs (AMD EPYC).", "r²SCAN+rVV10 single point with independent-particle optics (10 atoms, 72 k-points, 1 k-point for the optics, 19 empty bands): 27 s on 4 vCPUs (AMD EPYC).", "Together these used 11 vCPU-minutes."]}}